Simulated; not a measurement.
{"formula": "ScMg3Au2", "space_group": "Pmc2_1", "property": "electric field gradients and quadrupole couplings", "method": {"name": "r²SCAN", "program": "dft", "known_error": "These runs use's own PAW data, which differ from the ground state's."}, "notes": ["The gradients are for atoms at rest. Vzz is the tensor's principal value of largest size. A coupling is the size of eQVzz/h, for the isotope's tabulated quadrupole moment Q (Stone, IAEA, INDC(NDS)-0833, 2021). A site's number counts its element's sites in the structure's order.", "Spin–orbit coupling is left out, which can move the gradients at and beside Au. In our tests it moved some heavy elements' by next to nothing, and Bi's in Bi₂Se₃ by over half."], "caution": "Some of these results are doubtful; see the notes after them.", "structure": {"cell": {"a": 4.343, "b": 8.328, "c": 6.561}, "sites": [["Sc", "2a", 0, 0.0701, 0], ["Mg", "2a", 0, 0.3117, 0.3805], ["Mg", "2b", 0.5, 0.1985, 0.6796], ["Mg", "2b", 0.5, 0.4238, 0.0682], ["Au", "2a", 0, 0.3715, 0.7896], ["Au", "2b", 0.5, 0.1171, 0.277]], "relaxed_in": "r²SCAN", "starting_structure": "a calculated one from the Alexandria database"}, "values": {"sites": {"Sc": {"Vzz_1e21_V_per_m2": 1.89, "asymmetry": 0.62, "isotope": "45Sc", "quadrupole_coupling_size_MHz": 10.0, "highest_NQR_line_MHz": 2.06}, "Mg1": {"Vzz_1e21_V_per_m2": -1.18, "asymmetry": 0.39, "isotope": "25Mg", "quadrupole_coupling_size_MHz": 5.68, "highest_NQR_line_MHz": 1.66}, "Mg2": {"Vzz_1e21_V_per_m2": 1.06, "asymmetry": 0.31, "isotope": "25Mg", "quadrupole_coupling_size_MHz": 5.1, "highest_NQR_line_MHz": 1.5}, "Mg3": {"Vzz_1e21_V_per_m2": -0.3, "asymmetry": 0.99, "isotope": "25Mg", "quadrupole_coupling_size_MHz": 1.45, "highest_NQR_line_MHz": 0.385}, "Au1": {"Vzz_1e21_V_per_m2": 12.2, "asymmetry": 0.08, "Vzz_axis": "at 81° to its shortest bond (to Mg)", "isotope": "197Au", "quadrupole_coupling_size_MHz": 161, "highest_NQR_line_MHz": 80.5}, "Au2": {"Vzz_1e21_V_per_m2": 18.1, "asymmetry": 0.69, "Vzz_axis": "along c (towards a neighbouring Mg)", "isotope": "197Au", "quadrupole_coupling_size_MHz": 239, "highest_NQR_line_MHz": 129}}}, "ground_state": {"method": "r²SCAN", "program": "dft", "energy_above_hull_meV_per_atom": 8, "magnetic_order": "none"}, "notes_on_the_results": {"notes": ["By Löwdin's projections in the DFT code, Au1's d orbitals hold 9.80 electrons, and dxy + dx²−y² − (dxz + dyz)/2 − dz² is +0.01, with z along the axis of Vzz; Au2's d orbitals hold 9.72 electrons, and dxy + dx²−y² − (dxz + dyz)/2 − dz² is −0.01, with z along the axis of Vzz. These counts move charge from anions to cations, so they compare only between sites with like neighbours, and to about 0.03 electron. A positive imbalance makes Vzz more positive, but uneven p orbitals, which aren't counted, often outweigh it.", "The gradient at Au1 and Au2 is less sure than the known error says. Those of linear gold(I) were 11 to 38% too small, and those of square-planar gold(III) up to 1.9 mm/s off, most of all where the measured one is near zero.", "At Sc, Mg1, Mg2 and Mg3, a coarser mesh of k-points may change the gradient by up to a quarter, or by 0.04 × 10²¹ V/m² where it is small.", "Where the asymmetry is near 1, Vzz's sign and axis say little."]}, "run_times": {"this_property": ["r²SCAN single point with electric field gradients (12 atoms, 840 k-points): 3.5 min on 4 vCPUs (Intel Xeon).", "r²SCAN single point with electric field gradients on a coarser k-mesh as a check (12 atoms, 360 k-points): 69 s on 4 vCPUs (Intel Xeon).", "r²SCAN single point (12 atoms, 360 k-points): 68 s on 4 vCPUs (AMD EPYC).", "Together these used 23 vCPU-minutes."]}}